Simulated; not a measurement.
{"series": "Al on Li's site in different crystals", "what_changes": "the host, in order of its band gap", "about": "These values are gathered from the members' own records, and the series may have further members that aren't given here. A pair of members is compared in the methods that have both. The methods disagree on it if two put it in opposite orders, each by more than any stated margin, and it's otherwise too close to tell if one is within that margin. Signs are counted likewise. A percentage is null where the mean size is within the margin. Agreement between methods doesn't show that they're right.", "quantities": [{"quantity": "formation energy from the elements at 0 K, with the Fermi level in mid-gap, in eV", "methods_and_checks": ["The guest comes from its element at 0 K, and any atom that it replaces returns to its own, so no compound limits their chemical potentials. The Fermi level is in the middle of HSE06's gap, and each method has its own lowest charge there. The elements have r²SCAN's structures and magnetic orders in each method, but for weak moments and moves worth under 0.05 eV, and any change that r²SCAN found in a larger supercell is added in each. Unless it's noted otherwise, the r²SCAN and rev-vdW-DF2 values are VASP's, shifted by our DFT code's difference from it on single points in r²SCAN. The HSE06 value comes from the same code and supercells as its levels, with no dispersion forces. The rev-vdW-DF2 value comes from single points in VASP on r²SCAN's structures and spins, at each charge within 0.5 eV of the lowest in r²SCAN. HSE06's and rev-vdW-DF2's formation energies haven't been checked against measurements."], "members": [{"member": "LiNbO3 (R3c)", "r²SCAN": -3.49, "HSE06": -3.42, "rev-vdW-DF2": -3.15}, {"member": "LiTaO3 (R3c)", "r²SCAN": -2.85, "HSE06": -2.9, "rev-vdW-DF2": -2.61}], "agreement": {"margin": 0.1, "all methods": {"on_each_member's_sign": {"agree": 2, "disagree": 0}, "on_each_pair's_order": {"agree": 1, "disagree": 0}}, "HSE06 against r²SCAN": {"on_each_member's_sign": {"agree": 2, "disagree": 0}, "on_each_pair's_order": {"agree": 1, "disagree": 0}, "mean_difference": 0.01, "mean_absolute_difference_as_percent_of_the_mean_size": 1.9, "mean_absolute_difference_in_changes_between_members_as_percent_of_their_mean_size": 18.8}, "rev-vdW-DF2 against r²SCAN": {"on_each_member's_sign": {"agree": 2, "disagree": 0}, "on_each_pair's_order": {"agree": 1, "disagree": 0}, "mean_difference": 0.29, "mean_absolute_difference_as_percent_of_the_mean_size": 9.1, "mean_absolute_difference_in_changes_between_members_as_percent_of_their_mean_size": 15.6}}}]}